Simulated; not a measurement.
{"formula": "Hf3InB", "space_group": "Pm-3m", "property": "plasma frequency and Fermi velocity", "method": {"name": "r²SCAN", "program": "The DFT code and BoltzTraP2 26.3.1", "known_error": "In our tests on 28 metals, its plasma frequencies missed the measured ones by 13% in the median and were mostly too high, most of all in the magnets Fe and FeSn, at 1.7 and 2.6 times the measured."}, "notes": ["BoltzTraP2 interpolated the bands from 91 irreducible k-points. The sums over the Fermi surface are at 300 K, without spin–orbit coupling. The plasma frequency is Drude's, unscreened. All electrons are taken to have one mean free path λ, which isn't calculated. Correlations that make electrons heavier are left out."], "structure": {"cell": {"a": 4.585}, "sites": [["Hf", "3c", 0, 0.5, 0.5], ["In", "1a", 0, 0, 0], ["B", "1b", 0.5, 0.5, 0.5]], "relaxed_in": "r²SCAN", "starting_structure": "a calculated one from the Alexandria database"}, "values": {"plasma_frequency_eV": 3.67, "rms_fermi_velocity_1e5_m_per_s": 4.66, "resistivity_times_mean_free_path_1e-16_ohm_m2": 17.1}, "ground_state": {"method": "r²SCAN", "program": "dft", "energy_above_hull_meV_per_atom": 18, "magnetic_order": "none"}, "notes_on_the_results": {"notes": ["On their own k-mesh, these sums have 0.46 states per eV and atom at the Fermi level."]}, "run_times": {"this_property": ["r²SCAN single point with band energies, 3 runs (5 atoms, 500 k-points): from 6 s (bands at 40 k-points) to 27 s (bands at 320 k-points) on 4 vCPUs (AMD EPYC), summing to 42 s.", "BoltzTraP2, band interpolation and Boltzmann transport, 2 runs (5 atoms, 2 bands): 2 s (91 irreducible k-points) and 3 s (40 irreducible k-points) on 4 vCPUs (AMD EPYC).", "Together these used 3.1 vCPU-minutes."]}}